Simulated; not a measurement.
{"formula": "AgCoTe4", "space_group": "C2/m", "property": "surface energy and work function", "of": {"face": "(2 0 -1)", "terminations": ["half a plane of Te, with Ag at 0.46 Å beneath it as cut", "half a plane of Te, with Te at 2.25 Å and Co at 2.51 Å beneath it as cut"]}, "method": {"name": "r²SCAN+rVV10 on a slab", "program": "dft", "known_error": "In our r²SCAN tests, work functions were 0.2 eV too low on average and up to 0.7 (37 faces of 16 crystals), and five elements' mean surface energies within 21% of measurement; compounds' are untested."}, "notes": ["The slab has no spin, so any moment that Co would take up at the face is left out.", "The surface stress is rough: in our test on one face of a metal, it went from 0.8 to 1.9 N/m with the mesh and the thickness.", "The cut leaves half of one plane on each side, and a face that ends in a whole plane can have very different values.", "The cut breaks 7.9 Ag–Te (2.75 to 2.96 Å), 4.0 Te–Te (3.00 Å) and 2.0 Co–Te (2.51 Å) bonds per nm², for the two new faces together.", "The slab's two sides differ, so its energy and stress are their means, and any pair of numbers is in the order of the terminations.", "The slab is bare and stoichiometric. A learned potential (PET-OMat) chose its cut and starting positions, from which r²SCAN+rVV10 relaxed it, with its middle held. A reconstruction may have been missed, and no other thickness was tried.", "The values leave out spin–orbit coupling."], "caution": "Some of these results are doubtful; see the notes after them.", "structure": {"cell": {"a": 12.588, "b": 3.915, "c": 7.344, "beta": 124.35}, "sites": [["Ag", "2a", 0, 0, 0], ["Co", "2d", 0, 0.5, 0.5], ["Te", "4i", 0.1168, 0, 0.777], ["Te", "4i", 0.3569, 0, 0.6367]], "relaxed_in": "r²SCAN+rVV10", "starting_structure": "a calculated one from the Alexandria database", "slab": {"atoms": 36, "thickness_A": 17.8, "surface_cell": {"a": 6.72, "b": 7.83, "gamma": 106.9}}}, "values": {"mean_surface_energy_J_per_m2": 0.63, "work_function_eV": [4.88, 4.57], "mean_tensile_surface_stress_averaged_over_directions_N_per_m": 1.1, "outer_atoms_move_out_from_slab_middle_A": [{"Te": 0.54}, {"Te": -0.22}]}, "ground_state": {"method": "r²SCAN+rVV10", "program": "dft", "energy_above_hull_meV_per_atom": 40, "magnetic_order": "none"}, "notes_on_the_results": {"notes": ["Relaxing forms new Ag–Te bonds of 2.91 Å in place of severed ones.", "It moves Ag atoms by up to 1.9 Å, so the values are of a face that has rearranged, and may no longer end as it was cut.", "Another cut of this face gives 0.66 J/m², as the mean of its two sides.", "Another cut of this face gives 0.74 J/m²."]}, "run_times": {"this_property": ["The learned potential PET-OMat, first guess at the structure, which DFT may not use (6 atoms): 9 s on 4 vCPUs (AMD EPYC).", "The learned potential PET-OMat, screening and relaxations of candidate slabs, 3 runs (at most 112 atoms): from 42 s (1 face) to 5.3 min (15 faces) on 16 vCPUs (AMD EPYC), summing to 6.9 min.", "r²SCAN+rVV10 relaxation in a fixed cell, 6 runs (cell with vacuum): from 52 s (18 atoms, 60 k-points, 4 steps) to 5.8 min (36 atoms, 30 k-points, 9 steps) on 16 vCPUs (Intel Xeon), summing to 15 min.", "r²SCAN+rVV10 single point, 11 runs: from 28 s (6 atoms, 1,386 k-points) to 2.0 min (36 atoms, 63 k-points, cell with vacuum) on 16 vCPUs, summing to 12 min.", "Together these used 9.3 vCPU-hours.", "These runs were for 6 cuts of its faces together."]}}